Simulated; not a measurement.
{"formula": "C10H7ClN2O2", "space_group": "P2_1", "property": "relaxed structure and formation energy", "method": {"name": "r²SCAN+rVV10", "program": "dft", "known_error": "On molecular and organic crystals with hydrogen in our tests, none with a Hubbard U, it put 14 formation energies 0.1 eV per atom below their measured enthalpies, and made volumes 5% too small, on average. Its competing phases and elements may have used any of our builds. Put on one zero, their energies agreed within 0.13 meV per atom in nine of ten, but about one magnetic run in fifty ended in another state."}, "notes": ["The hull is built from a list of measured and predicted phases of these elements, in the same method. Most of those were relaxed by a learned potential and then loosely by DFT, which in a few left the potential's cell as it was.", "The formation energy leaves out zero-point energy, which matters with so much hydrogen, and in our tests those of compounds rich in N–H bonds lay 0.06 to 0.19 eV per atom below their measured enthalpies.", "The cohesive energy is relative to free atoms, and not to free molecules.", "An organic compound can lie far above the hull and still keep, since its bonds change only over high barriers.", "The groups are judged by their atoms' distances, and leave out bonds to metals.", "A label such as C1 counts that element's sites, in the structure's order.", "The formation energy is relative to graphite, H₂ molecules, O₂ molecules, N₂ molecules and Cl₂ molecules.", "Our list of phases has no other structure of this formula, so none was compared."], "caution": "Some of these results are doubtful; see the notes after them.", "values": {"formation_energy_eV_per_atom": -0.157, "energy_above_hull_meV_per_atom": 319, "cohesive_energy_eV_per_atom": 5.16, "band_gap_eV": 1.26, "gap_is_direct": false, "least_direct_gap_eV": 1.5, "density_g_per_cm3": 1.67, "volume_Å3_per_atom": 10.06, "magnetic_order": "none", "covalent_groups_of_non_metals_per_formula_unit": {"C10H7ClN2O2": 1}, "dimensions_of_bonding": 0, "is_polar": true, "nearest_neighbours_Å": {"H–N": 1.02, "C–H": 1.08, "C–O": 1.22, "C–N": 1.33, "C–C": 1.38, "C–Cl": 1.74}, "neighbours": {"C1": "3 H at 1.09 Å and 1 N at 1.45 Å", "C2 and C9": "1 H at 1.08 to 1.09 Å, 1 N at 1.33 to 1.34 Å and 1 C at 1.39 Å (N–C–C 123 to 124°)", "C3": "1 H at 1.08 Å and 2 C at 1.39 Å (C–C–C 119°)", "C4": "1 N at 1.33 Å and 2 C at 1.38 and 1.52 Å", "C5 and C7": "1 O at 1.22 to 1.24 Å and 2 C at 1.44 to 1.52 Å", "C6 and C10": "3 C at 1.39 to 1.49 Å", "C8": "2 C at 1.38 and 1.44 Å (123° apart) and 1 Cl at 1.74 Å", "H1, H3, H4, H5, H6 and H7": "1 C at 1.08 to 1.09 Å", "H2": "1 N at 1.02 Å, facing 1 O at 2.01 Å (N–H···O 144°)", "O1 and O2": "1 C at 1.22 to 1.24 Å", "N1": "1 H at 1.02 Å and 2 C at 1.33 and 1.45 Å (C–N–C 131°)", "N2": "2 C at 1.33 and 1.34 Å (117° apart)", "Cl": "1 C at 1.74 Å"}, "lowest_mixture_of_other_formulas": [{"formula": "C", "share_of_atoms": 0.409}, {"formula": "NH4Cl", "space_group": "P-43m", "share_of_atoms": 0.273, "formation_energy_eV_per_atom": -0.706, "structure_is_from": "the Materials Project"}, {"formula": "NH4HCO3", "space_group": "Pccn", "share_of_atoms": 0.227, "formation_energy_eV_per_atom": -0.965, "structure_is_from": "the Materials Project"}, {"formula": "C3H3O3N3", "space_group": "C2/c", "share_of_atoms": 0.091, "formation_energy_eV_per_atom": -0.711, "structure_is_from": "the Materials Project"}], "energy_above_that_mixture_meV_per_atom": 319}, "measured": ["Measured at an unlisted temperature: a = 5.374 Å, b = 5.433 Å, c = 16.353 Å and β = 95.51° (Journal of Organic Chemistry, 2013; COD 4028221). The relaxed volume is 6.9% smaller. In the measured cell, the relaxed fractional coordinates put every atom but H within 0.27 Å of its measured place, and every H within 0.39 Å. A measured place of H is often rough, above all where it was found with X-rays, which hardly see H and put it too near the atom that it is bonded to.", "Measured: volume 10.80 Å³/atom (296 K, diffraction)."], "structure": {"cell": {"a": 5.432, "b": 5.298, "c": 15.527, "beta": 97.99}, "sites": [["C", "2a", -0.005, -0.0171, 0.417], ["C", "2a", 0.1407, 0.3505, 0.9274], ["C", "2a", 0.1752, 0.2057, 0.8552], ["C", "2a", 0.275, 0.9422, 0.301], ["C", "2a", 0.323, 0.0897, 0.2214], ["C", "2a", 0.352, 0.2826, 0.8043], ["C", "2a", 0.3905, 0.1418, 0.7241], ["C", "2a", 0.4228, 0.7342, 0.3252], ["C", "2a", 0.4392, 0.633, 0.9023], ["C", "2a", 0.4876, 0.5, 0.829], ["H", "2a", 0.0017, 0.2942, 0.9679], ["H", "2a", 0.0178, 0.2022, 0.3056], ["H", "2a", 0.0715, 0.2891, 0.5833], ["H", "2a", 0.0647, 0.0389, 0.8384], ["H", "2a", 0.1366, 0.0094, 0.4734], ["H", "2a", 0.159, 0.6117, 0.5788], ["H", "2a", 0.4576, 0.3042, 0.079], ["O", "2a", 0.2019, 0.2801, 0.2021], ["O", "2a", 0.2613, 0.9548, 0.7015], ["N", "2a", 0.0908, 0.0441, 0.3369], ["N", "2a", 0.2687, 0.5615, 0.9511], ["Cl", "2a", 0.3977, 0.5626, 0.4189]], "relaxed_in": "r²SCAN+rVV10", "before_relaxation": {"source": "a measured one from the Crystallography Open Database", "space_group": "P2_1", "cell": {"a": 5.374, "b": 5.433, "c": 16.353, "beta": 95.51}, "sites": [["C", "2a", 0.0048, 0, 0.4147], ["C", "2a", 0.1364, 0.2861, 0.924], ["C", "2a", 0.1694, 0.1636, 0.852], ["C", "2a", 0.2817, 0.9319, 0.3005], ["C", "2a", 0.328, 0.0577, 0.2206], ["C", "2a", 0.3459, 0.2504, 0.8023], ["C", "2a", 0.3864, 0.1278, 0.7228], ["C", "2a", 0.427, 0.7305, 0.3252], ["C", "2a", 0.4359, 0.5691, 0.9025], ["C", "2a", 0.4822, 0.4571, 0.8288], ["H", "2a", 0.0164, 0.2264, 0.9563], ["H", "2a", 0.054, 0.1662, 0.306], ["H", "2a", 0.054, 0.3252, 0.586], ["H", "2a", 0.0747, 0.0247, 0.8369], ["H", "2a", 0.13, 0.0322, 0.461], ["H", "2a", 0.14, 0.5932, 0.581], ["H", "2a", 0.4725, 0.2085, 0.0808], ["O", "2a", 0.2076, 0.2377, 0.1994], ["O", "2a", 0.2601, 0.9475, 0.7001], ["N", "2a", 0.0991, 0.0424, 0.3359], ["N", "2a", 0.2663, 0.4857, 0.9502], ["Cl", "2a", 0.4, 0.5776, 0.4173]]}}, "notes_on_the_results": {"notes": ["DFT reaches this structure both by itself and after a learned potential has taken the relaxation's first steps. No distortion of lower symmetry was looked for, except any that an order of spins or orbitals brings, so the crystal may be unstable against one.", "The crystal's relaxation moved far from the starting structure.", "Its volume ends 7% smaller than in the measured structure from which it began. The calculation leaves out thermal and zero-point expansion.", "The strongest bonds, judged by their lengths, form separate C₁₀H₇O₂N₂Cl groups, and the shortest contact between those is H–O at 2.01 Å. Between atoms other than H it is O–N at 2.90 Å.", "No moments survive from a start with parallel spins.", "The band gap is indirect, from Γ to a point near k = (0.49, 0.47, −0.6). The least direct gap lies at a point near k = (0.5, 0.13, −0.53). Here k is in the reciprocal axes of the conventional cell.", "In our tests on crystals of molecules, so narrow a gap in r²SCAN+rVV10 was typically 25 to 40% narrower than HSE06's, which may itself be too narrow."]}, "run_times": {"relaxation_and_ground_state": ["The learned potential PET-MAD, first guess at the structure, which DFT may not use (44 atoms): 37 s on 4 vCPUs (AMD EPYC).", "r²SCAN+rVV10 single point, 2 runs (44 atoms, spin-polarised): 15 s (18 k-points) and 17 s (24 k-points) on 16 vCPUs (AMD EPYC).", "r²SCAN+rVV10 relaxation, 5 runs (44 atoms): from 13 s (24 k-points, 2 steps) to 47 s (18 k-points, 15 steps) on 16 vCPUs (AMD EPYC), summing to 2.0 min.", "r²SCAN+rVV10 single point with band energies, 3 runs (44 atoms, 24 k-points): from 12 s (bands at 47 k-points) to 29 s (bands at 59 k-points) on 16 vCPUs (AMD EPYC), summing to 54 s.", "Together these used 58 vCPU-minutes."]}}